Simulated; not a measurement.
{"series": "As on Sc's site in different crystals", "what_changes": "the host, in order of its band gap", "about": "These values are gathered from the members' own records, and the series may have further members that aren't given here. A pair of members is compared in the methods that have both. The methods disagree on it if two put it in opposite orders, each by more than any stated margin, and it's otherwise too close to tell if one is within that margin. Signs are counted likewise. A percentage is null where the mean size is within the margin. Agreement between methods doesn't show that they're right.", "quantities": [{"quantity": "the donor level, at which it stops being positive, in eV below the conduction-band bottom", "methods_and_checks": ["Each member is one guest atom in a supercell at one k-point, corrected for the cell's size, and usually by a larger cell in r²SCAN, which in narrow gaps has four. With VASP its structures were searched for in PBEsol and relaxed in r²SCAN, with rVV10 where that is named. The hybrids HSE06 and DD-RSH-CAM, in our DFT code, start mainly from those and from each other's, and r²SCAN's levels are set against HSE06's band edges, so the three aren't independent. Spin–orbit coupling is left out. Where an element has several sites, members may be on different ones. A value that isn't settled is left out, and the members' own records have further doubts. On 104 measured levels r²SCAN was 14% of the gap off on average, which passed our mark. It missed on 3d metals on a site and in Ge. On 105 measured levels HSE06 was 13% of the gap off on average, which passed our mark. It missed on 3d metals on a site, on interstitials and in Ge. On 98 measured levels DD-RSH-CAM was 16% of the gap off on average, which passed our mark. It missed on 3d metals on a site, on interstitials, in Ge, on single acceptors, on interstitial hydrogen and on 3d metals. The tests of the method as it's run here weren't blind: the calculation, and our rules for which values count, were refined after results on those cases had been seen, though nothing was fitted to them. In earlier blind tests against measurement, all three passed our mark on hydrogen and missed it on single donors, and r²SCAN passed it on 3d metals and missed it on single acceptors. A level in the gap is never negative, so the tally of signs says nothing here."], "members": [{"member": "Sc2O3 (Ia-3)", "note": "It is (+2/0) in each method.", "r²SCAN": 2.77, "HSE06": 2.71, "DD-RSH-CAM": 3.35}, {"member": "ScAl7N8 (Cm)", "note": "It is (+2/0) in each method.", "r²SCAN": 1.82, "HSE06": 1.82, "DD-RSH-CAM": 1.85}], "agreement": {"margin": 0.05, "all methods": {"on_each_member's_sign": {"agree": 2, "disagree": 0}, "on_each_pair's_order": {"agree": 1, "disagree": 0}}, "HSE06 against r²SCAN": {"on_each_member's_sign": {"agree": 2, "disagree": 0}, "on_each_pair's_order": {"agree": 1, "disagree": 0}, "mean_difference": -0.03, "mean_absolute_difference_as_percent_of_the_mean_size": 1.3, "mean_absolute_difference_in_changes_between_members_as_percent_of_their_mean_size": 6.3}, "DD-RSH-CAM against r²SCAN": {"on_each_member's_sign": {"agree": 2, "disagree": 0}, "on_each_pair's_order": {"agree": 1, "disagree": 0}, "mean_difference": 0.305, "mean_absolute_difference_as_percent_of_the_mean_size": 13.3, "mean_absolute_difference_in_changes_between_members_as_percent_of_their_mean_size": 57.9}}}, {"quantity": "formation energy from the elements at 0 K, with the Fermi level in mid-gap, in eV", "methods_and_checks": ["The guest comes from its element at 0 K, and any atom that it replaces returns to its own, so no compound limits their chemical potentials. The Fermi level is in the middle of HSE06's gap, and each method has its own lowest charge there. The elements have r²SCAN's structures and magnetic orders in each method, but for weak moments and moves worth under 0.05 eV, and any change that r²SCAN found in a larger supercell is added in each. Unless it's noted otherwise, the r²SCAN and rev-vdW-DF2 values are VASP's, shifted by our DFT code's difference from it on single points in r²SCAN. The HSE06 value comes from the same code and supercells as its levels, with no dispersion forces. The rev-vdW-DF2 value comes from single points in VASP on r²SCAN's structures and spins, at each charge within 0.5 eV of the lowest in r²SCAN. HSE06's and rev-vdW-DF2's formation energies haven't been checked against measurements."], "members": [{"member": "Sc2O3 (Ia-3)", "note": "The charge in mid-gap is +2 in r²SCAN, +2 in HSE06, 0 in rev-vdW-DF2. HSE06's value rests on elemental Sc, and a hybrid is poorly suited to a metal with partly filled d bands.", "r²SCAN": 7.74, "HSE06": 7.47, "rev-vdW-DF2": 7.11}, {"member": "ScAl7N8 (Cm)", "note": "HSE06's value rests on elemental Sc, and a hybrid is poorly suited to a metal with partly filled d bands.", "r²SCAN": 4.66, "HSE06": 4.63, "rev-vdW-DF2": 4.68}], "agreement": {"margin": 0.1, "all methods": {"on_each_member's_sign": {"agree": 2, "disagree": 0}, "on_each_pair's_order": {"agree": 1, "disagree": 0}}, "HSE06 against r²SCAN": {"on_each_member's_sign": {"agree": 2, "disagree": 0}, "on_each_pair's_order": {"agree": 1, "disagree": 0}, "mean_difference": -0.15, "mean_absolute_difference_as_percent_of_the_mean_size": 2.4, "mean_absolute_difference_in_changes_between_members_as_percent_of_their_mean_size": 7.8}, "rev-vdW-DF2 against r²SCAN": {"on_each_member's_sign": {"agree": 2, "disagree": 0}, "on_each_pair's_order": {"agree": 1, "disagree": 0}, "mean_difference": -0.305, "mean_absolute_difference_as_percent_of_the_mean_size": 5.2, "mean_absolute_difference_in_changes_between_members_as_percent_of_their_mean_size": 21.1}}}]}